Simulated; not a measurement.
{"material": "amorphous SiO₂/largely crystalline HfO₂ with an oxide layer of 50% W and 50% Zr", "family": "dipole layers between amorphous silica and largely crystalline hafnia", "design": {"dopant": "W", "codopant": "Zr", "share": 50}, "added_cations_1e14_per_cm2": {"W": 3.63, "Zr": 3.63}, "method": "Learned potentials made this structure. NEP89 quenched the two films, and PET-MAD relaxed them, and then, with every mass set to 25 u, melted the middle of the stack at 5000 K, held it at 3200 K for 4.5 ps, cooled it to 1400 K in 9 ps and then to 100 K, and relaxed it. r²SCAN at 500 eV (PAW, Γ point, dipole correction) then relaxed it for up to 12 steps, towards 0.12 eV/Å. Atoms tagged 0 stayed where the potentials put them, and those tagged 2 moved as one body. The undoped stacks' and crystalline oxides' values were calculated beforehand in the DFT code, with the same PAW files. A threshold shift is the vacuum step of a blank, which is the same stack with a layer of HfO₂, less this stack's.", "check_against_measurements": "This method missed its check: for six elements, differences between mean shifts were 0.32 V off, where 0.25 was allowed and predicting no change gives 0.44. That supports a large change's direction, and not its size. The other quantities are unchecked. No measured shift was compared for W. No measured shift was compared for Zr.", "limits": "There is no silicon channel, gate metal or fixed charge, and the layer was put at the interface by hand. The potentials have no explicit long-range electrostatics. PET-MAD's energies favour large dipoles more than r²SCAN's do, so it probably exaggerates differences between layers. The slab's free faces can set its gap. The melt's height is fixed by an assumed volume for each oxide, which the added thickness mostly repeats.", "note": "This is one small glass. Its step scatters from glass to glass by 0.6 to 1.2 V, depending on the layer, so only the mean of many is a prediction. A state's shares are as the DFT code divides it among the atoms, and another division would give other shares.", "zero_of_the_shifts": "The blank only adds HfO₂ to HfO₂, which should shift nothing, yet its vacuum step lies 0.26 ± 0.05 V from that of the stack with no layer, for an unknown cause. So the zero of these shifts is unsure by about that much, and those from the blank were mostly more negative than the measured ones. This layer's mean shift is negative from the blank and positive from the stack with no layer, so the calculation doesn't show which way it moves a threshold.", "threshold_shift_of_all_cells_V": {"mean": -0.053, "standard_error": 0.065, "cells": 128, "mean_from_the_stack_with_no_layer": 0.211}, "r2SCAN": {"vacuum_step_hafnia_less_silica_eV": -1.863, "slab_gap_eV": 2.819, "highest_filled_state_shares": {"O": 0.95, "Si": 0.01, "Hf": 0.03, "Zr": 0.01, "W": 0.0}, "lowest_empty_state_shares": {"O": 0.4, "Si": 0.01, "Hf": 0.01, "Zr": 0.05, "W": 0.53}, "threshold_shift_V": 0.474, "largest_force_left_eV_per_angstrom": 0.081, "dopants": {"W": {"effective_coordination_number": 4.37, "oxygen_bond_angstrom": 1.819, "share_of_its_oxygens_on_Si": 0.18, "share_of_its_oxygens_on_Hf": 0.29}, "Zr": {"effective_coordination_number": 5.14, "oxygen_bond_angstrom": 2.069, "share_of_its_oxygens_on_Si": 0.16, "share_of_its_oxygens_on_Hf": 0.58}}, "Si_O_Si_bridges": 44, "oxygens_on_one_Si": 8, "O_O_bonds": 0}, "structure_from_the_learned_potentials": {"cell_angstrom": [10.5, 10.5, 30.0], "elements": "O O O Si O O Si Si O O O O O O Si O O Si Si O O O Si O O Si Si Si Si O O O Si Si O O O O O O O O O Si O Si O O O O O O Si Si Si O Si O Si O Si O O Si O Si Si O O O O O O O Hf O O O Hf O O O Hf O O O O Hf Hf Hf O Hf Hf Hf O Hf Hf O Hf O Hf Hf O O O Hf Hf O O O O O Hf O O O Hf O O O Hf Hf O Hf O Hf Hf O O O O O O O O O Hf O O O O O O O O O O O O O Zr O O O Zr W W W O O Zr Zr W O O O O O O O O O", "tags": "0010101110110011100001100000111101010111100011001100110001111111000011002121222112111212221121211121112122122111121222122221211111122211222212121111111111111111111111111111", "positions_angstrom": [[1.993, 1.491, 8.906], [4.124, 2.274, 7.509], [2.569, 8.012, 12.273], [9.264, 4.665, 5.984], [9.132, 9.576, 10.524], [5.684, 2.677, 5.477], [4.821, 9.89, 9.542], [3.508, 5.078, 10.647], [7.678, 1.069, 10.021], [8.797, 4.752, 7.539], [7.794, 8.562, 12.376], [0.611, 5.788, 9.828], [2.145, 7.383, 7.969], [10.11, 0.345, 8.661], [6.322, 4.412, 10.814], [0.03, 8.816, 12.692], [3.47, 3.788, 9.634], [0.971, 0.713, 7.898], [4.201, 2.12, 5.903], [4.209, 0.537, 5.541], [8.827, 8.846, 5.994], [2.291, 4.883, 11.691], [8.647, 0.006, 9.281], [0.707, 1.694, 6.615], [6.186, 9.282, 5.973], [2.077, 8.446, 6.736], [9.853, 7.606, 6.304], [4.667, 9.713, 6.362], [6.319, 1.306, 10.873], [3.327, 6.628, 10.134], [6.101, 2.852, 11.191], [6.598, 4.599, 9.203], [0.854, 7.152, 8.933], [8.811, 3.651, 11.386], [7.365, 2.613, 7.608], [4.99, 5.152, 11.299], [4.688, 10.034, 7.95], [3.452, 9.319, 10.136], [0.181, 6.291, 12.52], [1.153, 8.229, 10.108], [5.296, 8.347, 12.844], [10.065, 7.369, 7.93], [2.804, 2.816, 5.33], [7.881, 3.848, 8.526], [5.013, 0.921, 10.0], [8.57, 1.604, 13.791], [1.689, 9.894, 7.341], [1.978, 3.761, 7.607], [10.366, 3.938, 11.607], [7.706, 4.86, 11.558], [3.549, 8.567, 6.061], [7.71, 10.076, 7.997], [2.681, 8.03, 10.65], [0.743, 5.264, 11.396], [2.926, 2.761, 8.476], [8.186, 3.61, 5.311], [1.425, 3.113, 6.222], [5.995, 8.99, 10.286], [9.138, 9.444, 12.145], [9.08, 0.248, 13.086], [6.332, 9.123, 11.913], [8.366, 2.566, 12.492], [6.337, 0.264, 12.131], [0.23, 6.111, 14.148], [9.304, 6.249, 5.568], [7.235, 2.443, 5.986], [7.643, 9.903, 6.387], [7.726, 0.898, 5.695], [8.77, 3.328, 9.779], [9.315, 6.094, 14.989], [0.268, 4.088, 5.651], [0.856, 7.983, 5.752], [8.303, 4.833, 24.636], [9.347, 4.83, 20.997], [1.759, 3.081, 24.26], [0.172, 4.579, 17.31], [8.301, 1.334, 24.632], [0.288, 10.082, 22.875], [9.674, 8.331, 23.162], [4.183, 1.386, 21.013], [9.597, 8.206, 17.17], [0.286, 3.083, 22.873], [5.341, 8.262, 18.774], [7.213, 1.292, 14.686], [6.821, 4.98, 20.745], [3.01, 10.088, 22.677], [6.687, 6.568, 18.617], [1.76, 10.082, 24.262], [1.76, 6.58, 24.256], [7.01, 6.581, 24.264], [4.044, 3.135, 19.039], [2.753, 3.127, 20.578], [4.426, 8.333, 23.159], [3.027, 10.033, 20.61], [3.054, 8.334, 24.628], [8.192, 10.045, 20.592], [7.931, 6.628, 20.501], [6.907, 8.498, 20.275], [7.007, 3.081, 24.261], [4.333, 10.107, 19.038], [7.974, 3.156, 20.558], [0.186, 4.792, 19.255], [0.611, 1.332, 24.688], [6.594, 9.535, 17.612], [3.054, 4.831, 24.627], [9.674, 1.332, 23.161], [0.094, 1.514, 19.323], [5.863, 8.335, 24.689], [5.536, 3.08, 22.871], [4.187, 8.309, 21.018], [9.383, 1.352, 21.051], [0.359, 1.025, 17.358], [9.743, 4.082, 15.719], [3.012, 6.583, 22.673], [4.14, 6.585, 19.122], [5.538, 6.583, 22.874], [4.421, 1.331, 23.161], [0.613, 4.834, 24.686], [1.645, 4.904, 20.8], [8.262, 10.082, 22.678], [7.009, 10.082, 24.261], [9.672, 4.832, 23.161], [8.304, 8.332, 24.634], [5.374, 4.856, 19.239], [0.613, 8.329, 24.687], [2.747, 6.632, 20.547], [0.068, 8.12, 19.163], [8.011, 4.672, 16.624], [1.338, 3.093, 19.15], [6.559, 3.175, 19.115], [9.257, 6.479, 18.986], [8.26, 6.582, 22.678], [0.288, 6.581, 22.867], [5.862, 4.832, 24.686], [6.922, 1.063, 20.341], [1.683, 1.047, 20.482], [4.425, 4.831, 23.157], [5.86, 1.331, 24.687], [3.007, 3.077, 22.674], [3.053, 1.333, 24.637], [4.152, 4.799, 20.994], [8.258, 3.085, 22.677], [1.658, 8.519, 20.466], [5.54, 10.083, 22.868], [3.582, 3.192, 15.338], [0.543, 9.827, 15.136], [9.415, 8.241, 20.983], [8.564, 10.462, 16.293], [5.74, 1.507, 17.09], [2.122, 0.112, 13.077], [8.105, 6.561, 16.815], [1.359, 6.568, 18.911], [9.303, 3.071, 19.104], [6.807, 7.414, 15.629], [5.118, 7.881, 14.775], [3.943, 4.768, 15.88], [10.248, 9.955, 16.686], [1.692, 9.046, 13.539], [3.058, 8.711, 14.867], [5.185, 4.706, 17.156], [2.358, 7.657, 16.548], [5.307, 1.539, 19.165], [6.618, 0.262, 16.181], [1.336, 9.051, 17.673], [4.464, 5.916, 14.571], [0.754, 4.638, 14.488], [5.44, 9.924, 15.204], [9.614, 10.077, 19.087], [4.305, 7.943, 16.927], [1.131, 7.312, 14.785], [2.534, 5.632, 16.62], [9.544, 2.286, 14.856]]}, "structure_after_r2SCAN": {"cell_angstrom": [10.5, 10.5, 30.0], "elements": "O O O Si O O Si Si O O O O O O Si O O Si Si O O O Si O O Si Si Si Si O O O Si Si O O O O O O O O O Si O Si O O O O O O Si Si Si O Si O Si O Si O O Si O Si Si O O O O O O O Hf O O O Hf O O O Hf O O O O Hf Hf Hf O Hf Hf Hf O Hf Hf O Hf O Hf Hf O O O Hf Hf O O O O O Hf O O O Hf O O O Hf Hf O Hf O Hf Hf O O O O O O O O O Hf O O O O O O O O O O O O O Zr O O O Zr W W W O O Zr Zr W O O O O O O O O O", "tags": "0010101110110011100001100000111101010111100011001100110001111111000011002121222112111212221121211121112122122111121222122221211111122211222212121111111111111111111111111111", "positions_angstrom": [[1.993, 1.491, 8.906], [4.124, 2.274, 7.509], [2.606, 7.967, 12.253], [9.264, 4.665, 5.984], [9.131, 9.528, 10.484], [5.684, 2.677, 5.477], [4.838, 9.897, 9.533], [3.542, 5.072, 10.626], [7.704, 1.068, 10.028], [8.797, 4.752, 7.539], [7.814, 8.571, 12.372], [0.637, 5.768, 9.787], [2.145, 7.383, 7.969], [10.11, 0.345, 8.661], [6.342, 4.409, 10.815], [0.062, 8.808, 12.661], [3.498, 3.781, 9.623], [0.971, 0.713, 7.898], [4.201, 2.12, 5.903], [4.209, 0.537, 5.541], [8.827, 8.846, 5.994], [2.321, 4.882, 11.663], [8.65, -0.002, 9.27], [0.707, 1.694, 6.615], [6.186, 9.282, 5.973], [2.077, 8.446, 6.736], [9.853, 7.606, 6.304], [4.667, 9.713, 6.362], [6.334, 1.307, 10.863], [3.365, 6.616, 10.1], [6.132, 2.852, 11.195], [6.605, 4.6, 9.205], [0.854, 7.152, 8.933], [8.843, 3.664, 11.356], [7.365, 2.613, 7.608], [5.014, 5.15, 11.298], [4.688, 10.034, 7.95], [3.481, 9.307, 10.138], [0.216, 6.318, 12.433], [1.176, 8.21, 10.115], [5.3, 8.338, 12.753], [10.065, 7.369, 7.93], [2.804, 2.816, 5.33], [7.881, 3.848, 8.526], [5.024, 0.928, 9.996], [8.635, 1.602, 13.726], [1.689, 9.894, 7.341], [1.978, 3.761, 7.607], [10.395, 3.942, 11.577], [7.732, 4.865, 11.544], [3.549, 8.567, 6.061], [7.71, 10.076, 7.997], [2.715, 8.009, 10.63], [0.778, 5.255, 11.348], [2.926, 2.761, 8.476], [8.186, 3.61, 5.311], [1.425, 3.113, 6.222], [6.04, 9.012, 10.246], [9.171, 9.424, 12.102], [9.124, 0.254, 13.006], [6.362, 9.133, 11.872], [8.408, 2.593, 12.471], [6.352, 0.264, 12.118], [0.279, 6.124, 14.052], [9.304, 6.249, 5.568], [7.235, 2.443, 5.986], [7.643, 9.903, 6.387], [7.726, 0.898, 5.695], [8.789, 3.327, 9.759], [9.357, 6.11, 14.87], [0.268, 4.088, 5.651], [0.856, 7.983, 5.752], [8.353, 4.812, 24.464], [9.407, 4.807, 20.832], [1.808, 3.059, 24.088], [0.221, 4.582, 17.163], [8.35, 1.312, 24.46], [0.337, 10.06, 22.703], [9.723, 8.309, 22.989], [4.246, 1.366, 20.846], [9.669, 8.195, 17.022], [0.335, 3.061, 22.701], [5.399, 8.245, 18.607], [7.258, 1.321, 14.593], [6.883, 4.958, 20.567], [3.06, 10.067, 22.505], [6.742, 6.556, 18.463], [1.809, 10.06, 24.09], [1.809, 6.558, 24.084], [7.06, 6.559, 24.092], [4.098, 3.109, 18.867], [2.821, 3.112, 20.404], [4.475, 8.312, 22.986], [3.083, 10.01, 20.441], [3.103, 8.312, 24.456], [8.247, 10.026, 20.42], [7.981, 6.61, 20.334], [6.971, 8.48, 20.123], [7.056, 3.059, 24.089], [4.382, 10.082, 18.883], [8.027, 3.13, 20.383], [0.243, 4.786, 19.101], [0.66, 1.31, 24.516], [6.644, 9.55, 17.491], [3.104, 4.809, 24.455], [9.723, 1.31, 22.989], [0.163, 1.506, 19.172], [5.912, 8.313, 24.517], [5.585, 3.058, 22.698], [4.245, 8.289, 20.852], [9.443, 1.325, 20.884], [0.45, 1.027, 17.221], [9.793, 4.069, 15.587], [3.062, 6.561, 22.5], [4.199, 6.554, 18.959], [5.588, 6.561, 22.702], [4.47, 1.309, 22.989], [0.662, 4.812, 24.514], [1.71, 4.903, 20.626], [8.311, 10.06, 22.505], [7.058, 10.06, 24.089], [9.721, 4.81, 22.989], [8.354, 8.31, 24.462], [5.438, 4.832, 19.054], [0.662, 8.307, 24.515], [2.813, 6.617, 20.374], [0.124, 8.106, 19.011], [8.056, 4.665, 16.472], [1.389, 3.087, 19.003], [6.611, 3.143, 18.954], [9.314, 6.466, 18.83], [8.31, 6.56, 22.506], [0.338, 6.559, 22.695], [5.911, 4.81, 24.513], [6.982, 1.039, 20.173], [1.751, 1.028, 20.311], [4.474, 4.81, 22.984], [5.909, 1.309, 24.515], [3.056, 3.055, 22.502], [3.102, 1.311, 24.464], [4.216, 4.773, 20.825], [8.307, 3.063, 22.505], [1.721, 8.497, 20.301], [5.59, 10.061, 22.696], [3.633, 3.165, 15.139], [0.591, 9.85, 15.021], [9.473, 8.232, 20.818], [8.604, 10.474, 16.184], [5.731, 1.506, 16.929], [2.183, 0.103, 12.903], [8.166, 6.555, 16.656], [1.427, 6.568, 18.717], [9.357, 3.046, 18.938], [6.824, 7.41, 15.522], [5.127, 7.864, 14.671], [3.996, 4.73, 15.71], [10.291, 9.968, 16.574], [1.746, 9.072, 13.467], [3.079, 8.74, 14.81], [5.252, 4.674, 16.979], [2.38, 7.596, 16.47], [5.358, 1.51, 18.999], [6.647, 0.272, 16.047], [1.388, 9.056, 17.548], [4.508, 5.896, 14.412], [0.79, 4.641, 14.363], [5.502, 9.914, 15.056], [9.671, 10.062, 18.904], [4.345, 7.926, 16.803], [1.184, 7.293, 14.731], [2.6, 5.573, 16.49], [9.63, 2.238, 14.798]]}, "run_times": ["melt and quench of 2 cells with the learned potential PET-MAD, 64 runs (172 atoms): 2,809 to 6,011 s each on 4 vCPUs (AMD EPYC, Intel Xeon).", "r²SCAN relaxation, 128 runs (172 atoms): 131 to 934 s each on 16 vCPUs (AMD EPYC, Intel Xeon).", "HSE06 single point, 4 runs (172 atoms): 763 to 1,164 s each on 16 vCPUs (Intel Xeon)."]}